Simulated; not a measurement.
{"formula": "Ti2Ru3Ga", "space_group": "P4/mmm", "property": "relaxed structure and formation energy", "method": {"name": "r²SCAN", "program": "dft", "known_error": "On alloys and other crystals with few anions or none in our tests, it missed measured formation enthalpies by 0.05 eV per atom and volumes by 1.5% on average. Its competing phases and elements may have used any of our builds. Put on one zero, their energies agreed within 0.13 meV per atom in nine of ten, but about one magnetic run in fifty ended in another state."}, "notes": ["A learned potential took the relaxation's first steps, and DFT finished it. No distortion of lower symmetry was looked for, except any that an order of spins or orbitals brings, so the crystal may be unstable against one.", "The hull is built from a list of measured and predicted phases of these elements, in the same method. Most of those were relaxed by a learned potential and then loosely by DFT, which in a few left the potential's cell as it was.", "In our tests the cohesive energies of 22 transition metals missed by 0.4 eV per atom on average, and a compound carries its elements' errors in proportion.", "The states at the Fermi level are averaged over about 0.1 eV.", "A label such as Ru1 counts that element's sites, in the structure's order.", "The formation energy is relative to ω-Ti (lower in r²SCAN than its usual form), hcp Ru and α-Ga."], "structure": {"cell": {"a": 3.06, "c": 9.027}, "sites": [["Ti", "2g", 0, 0, 0.1721], ["Ru", "1c", 0.5, 0.5, 0], ["Ru", "2h", 0.5, 0.5, 0.3353], ["Ga", "1b", 0, 0, 0.5]], "relaxed_in": "r²SCAN", "before_relaxation": {"source": "a calculated one from the Alexandria database", "space_group": "P4/mmm", "cell": {"a": 3.083, "c": 9.089}, "sites": [["Ti", "2g", 0, 0, 0.1723], ["Ru", "1c", 0.5, 0.5, 0], ["Ru", "2h", 0.5, 0.5, 0.3344], ["Ga", "1b", 0, 0, 0.5]]}}, "values": {"formation_energy_eV_per_atom": -0.732, "energy_above_hull_meV_per_atom": 22, "cohesive_energy_eV_per_atom": 5.92, "band_gap_eV": 0.0, "states_at_fermi_level_per_eV_per_atom": 0.41, "unenhanced_sommerfeld_coefficient_mJ_per_K2_per_mol_of_atoms": 0.95, "density_g_per_cm3": 9.21, "volume_Å3_per_atom": 14.09, "magnetic_order": "none", "dimensions_of_bonding": 3, "is_polar": false, "nearest_neighbours_Å": {"Ti–Ru": 2.62, "Ru–Ga": 2.63}, "neighbours": {"Ti": "8 Ru (4 at 2.62 and 4 at 2.66 Å), 1 Ga at 2.96 Å and 5 Ti (4 at 3.06 and 1 at 3.11 Å)", "Ru1": "8 Ti at 2.66 Å and 6 Ru (2 at 3.03 and 4 at 3.06 Å)", "Ru2": "4 Ti at 2.62 Å, 4 Ga at 2.63 Å and 6 Ru (1 at 2.97, 1 at 3.03 and 4 at 3.06 Å)", "Ga": "8 Ru at 2.63 Å, 2 Ti at 2.96 Å and 4 Ga at 3.06 Å"}, "lowest_mixture_of_other_formulas": [{"formula": "Ti3Ru4Ga", "space_group": "R-3m", "share_of_atoms": 0.667, "formation_energy_eV_per_atom": -0.781, "structure_is_by_analogy": true}, {"formula": "Ru2TiGa", "space_group": "Fm-3m", "share_of_atoms": 0.333, "formation_energy_eV_per_atom": -0.682, "structure_is_from": "the Materials Project"}], "energy_above_that_mixture_meV_per_atom": 16}, "notes_on_the_results": {"notes": ["The crystal lies 22 meV per atom above another structure of this formula, one built by analogy with a form of Ti₂Co₃Ga, in space group P-3m1. That structure has a formation energy of −0.754 eV per atom and 14.1 Å³ per atom, and is listed with 12 atoms in its primitive cell. On its own mesh of k-points, that structure's gap is zero in r²SCAN.", "No lower state came from starting with parallel spins."]}, "run_times": {"relaxation_and_ground_state": ["The learned potential PET-MAD, first guess at the structure, which DFT may not use (6 atoms): 8 s on 4 vCPUs (AMD EPYC).", "r²SCAN single point, 5 runs (6 atoms): from 9 s (384 k-points, light settings) to 12 s (1,014 k-points) on 4 vCPUs (Intel Xeon), summing to 53 s.", "r²SCAN relaxation (6 atoms, 432 k-points, 6 steps): 13 s on 4 vCPUs (Intel Xeon).", "r²SCAN single point with band energies (6 atoms, 486 k-points, bands at 234 k-points): 21 s on 4 vCPUs (Intel Xeon).", "Together these used 6.3 vCPU-minutes."]}}